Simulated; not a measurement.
{"formula": "Ag2V3TeS6", "space_group": "Pm", "property": "pair of antisites", "of": {"defect": "Ag and Te on each other's sites", "charge": 0}, "method": {"name": "r²SCAN supercell, relaxed in a fixed cell", "program": "dft", "known_error": "It wasn't checked against measurement; in our tests larger cells changed it by up to 0.52 eV, and may change it by more where the two atoms aren't neighbours or leave their sites."}, "notes": ["Two nearby atoms of unlike elements, from among Ag, Te and V, were exchanged in an antiferromagnetic supercell of 48 atoms that repeats every 9.8 Å, and all atoms were relaxed in the fixed cell.", "An element's sites are numbered in the order in which the structure lists them.", "The values leave out spin–orbit coupling.", "The remaining notes are on the crystal's structure and ground state.", "The crystal's structure is within 0.1 Å of space group Amm2."], "caution": "Some of these results are doubtful; see the notes after them.", "structure": {"cell": {"a": 5.583, "b": 8.03, "c": 5.586, "beta": 119.97}, "sites": [["Ag", "1a", 0, 0, 0], ["Ag", "1a", 0.3302, 0, 0.6595], ["V", "1b", 0.0125, 0.5, 0.3503], ["V", "1b", 0.3318, 0.5, 0.0039], ["V", "1b", 0.677, 0.5, 0.6962], ["Te", "1a", 0.6735, 0, 0.351], ["S", "2c", 0.0071, 0.3175, 0.0165], ["S", "2c", 0.3413, 0.317, 0.6826], ["S", "2c", 0.6728, 0.3282, 0.3515]], "relaxed_in": "r²SCAN", "starting_structure": "a measured one from the Crystallography Open Database"}, "values": {"energy_to_exchange_two_nearby_atoms_eV": 1.11}, "ground_state": {"method": "r²SCAN", "program": "dft", "energy_above_hull_meV_per_atom": 0, "magnetic_order": "antiferromagnetic"}, "notes_on_the_results": {"notes": ["Those differ slightly, which adds to the error of any difference between the runs, and can by itself fail a check.", "The cheapest pair is Ag2–Te (3.18 Å), whose exchange takes 1.11 eV.", "The mean distance to the atoms that were nearest to each site goes from 2.55 to 2.64 Å with Te on Ag2's site (2 S) and from 2.64 to 2.53 Å with Ag on Te's site (2 S). The only distance that shortens by 0.4 Å or more, to under 3.6 Å, is Ag–Te, from 3.28 to 2.85 Å.", "It has a net moment of 0.78 μB.", "The swap is set against the supercell relaxed without it, which lies 0.05 eV above the undistorted crystal. A learned potential (PET-OMat) gave DFT its first guesses, and found no other low minimum by pushing the atoms around this pair, leaving aside any in which it goes back. Also relaxed: Ag1–Te (3.14 Å), at the same energy; Ag2–Te (3.15 Å), 0.01 eV higher; Ag1–Te (3.28 Å), 0.01 eV higher; Ag1–Te (3.26 Å), 0.02 eV higher; Ag2–Te (3.35 Å), 0.02 eV higher. Further pairs were relaxed only with that potential, which puts Ag2–V2 (4.45 Å), Ag1–V2 (4.42 Å), Ag1–V1 (4.45 Å) and 6 more higher, though it can misrank them.", "The remaining notes are on the crystal's structure and ground state.", "The crystal's relaxation began in space group P-62m with 12 atoms in the primitive cell, and didn't keep that symmetry.", "DFT often gives a metal weak moments that the real one lacks, so this one's may not be real.", "Against the structure on which the magnetic orders were first compared, the lowest one's relaxation strains the crystal by up to 1.1% and shifts atoms by up to 0.10 Å.", "The ground state's bands, in r²SCAN, touch or overlap only slightly, and that functional can close a real gap."]}, "run_times": {"this_property": ["The learned potential PET-OMat, relaxations of a supercell with an antisite pair (48 atoms, 15 defect positions): 38 s on 16 vCPUs (Intel Xeon).", "r²SCAN relaxation in a fixed cell, with its SCF unconverged (48 atoms, 3×3×3 k-mesh, spin-polarised): 15 min on 16 vCPUs (AMD EPYC).", "r²SCAN relaxation in a fixed cell (48 atoms, 3×3×3 k-mesh, spin-polarised, 6 steps): 31 min on 32 vCPUs (AMD EPYC).", "r²SCAN relaxation in a fixed cell (48 atoms, 3×3×3 k-mesh, spin-polarised, 5 steps): 23 min on 16 vCPUs (AMD EPYC).", "r²SCAN single point, 21 runs (spin-polarised): from 25 s (24 atoms, 54 k-points) to 5.3 min (48 atoms, 189 k-points) on 16 vCPUs (AMD EPYC), summing to 49 min.", "r²SCAN relaxation in a fixed cell, 6 runs (48 atoms, 3×3×3 k-mesh, spin-polarised): from 96 s (5 steps) to 4.0 min (8 steps) on 16 vCPUs (AMD EPYC), summing to 16 min.", "Together these used 44 vCPU-hours.", "Its runs, timed or not, include those on the perfect crystal."]}}